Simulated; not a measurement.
{"formula": "Si(SO4)2", "space_group": "C2/m", "property": "lattice thermal conductivity", "of": {"temperature_K": 600}, "method": {"name": "the phonons' Boltzmann equation with three-phonon, four-phonon and isotope scattering, and wave-like tunnelling between branches, on forces from r²SCAN+rVV10", "program": "The DFT code, phono3py 4.13 and FourPhonon 1.3, with our own scripts for the force constants", "known_error": "In our test of r²SCAN+rVV10 near 300 K on 14 crystals of layers or chains, and none of molecules, it was typically a factor of 1.4 from the measured value, and mostly too high."}, "notes": ["The crystal is taken as perfectly ordered, and any mixing of its elements on one kind of site, as in a solid solution, would usually lower the conductivity, and greatly if their masses differ widely.", "The conductivity is a mean over directions, for the perfect lattice as it is at 0 K, whether or not that survives to this temperature.", "The force constants were fitted to the forces in 128 randomly displaced supercells, with Born charges found by perturbation theory with r²SCAN.", "The strongest bonds set the cubic forces' share, which says little of a loosely held atom.", "The carriers' medians are weighted by the heat that each mode carries, and that of the free path needn't be the product of the other two. These medians follow whichever modes still carry the heat, so more scattering can raise them.", "Branches are counted from the lowest at each wavevector.", "The phonons' mesh has 770 wavevectors, and a listed mode's share of the heat is that of all its equivalent wavevectors together. The modes nearest Γ also stand for the longer waves that the mesh misses, so their shares, and those of the lowest frequencies, depend on the mesh. The four-phonon rates are sampled at random, so the lifetime and share of a mode that is scattered mostly that way can be far off.", "Tunnelling between branches is in the conductivity, and is left out of the shares of the heat and of the medians.", "An element's sites are numbered in the order in which the structure lists them.", "Wavevectors q are in the reciprocal axes of the conventional cell.", "The remaining notes are on the crystal's structure and ground state.", "The gap in r²SCAN+rVV10 is typically 20 to 30% too narrow, by our tests."], "caution": "Some of these results are doubtful; see the notes after them.", "structure": {"cell": {"a": 8.756, "b": 6.89, "c": 4.324, "beta": 96.12}, "sites": [["Si", "2a", 0, 0, 0], ["S", "4i", 0.1969, 0, 0.65], ["O", "4i", 0.1589, 0, 0.3065], ["O", "4i", 0.357, 0, 0.7303], ["O", "8j", 0.1071, 0.1643, 0.7921]], "relaxed_in": "r²SCAN+rVV10", "starting_structure": "a calculated one from the Alexandria database"}, "values": {"conductivity_W_per_m_K": 2.9, "conductivity_by_axis_W_per_m_K": {"a": null, "b": null, "c": 7.3}, "principal_conductivities_W_per_m_K": [null, null, 7.3], "isotopically_pure_conductivity_W_per_m_K": 2.9, "conductivity_in_100_nm_grains_W_per_m_K": 2.8, "frequency_below_which_heat_is_carried_in_100_nm_grains_cm-1": {"50%": 177, "90%": 385}, "percent_of_heat_by_the_lowest_three_branches_in_100_nm_grains": 23, "lattice_thermal_diffusivity_mm2_per_s": 1.0, "isochoric_heat_capacity_MJ_per_m3_K": 2.92, "heat_carriers": {"median_free_path_nm": 3.8, "median_speed_km_per_s": 4.8, "median_lifetime_ps": 0.78, "percent_of_heat_capacity_that_carries_half_the_heat": 3.7}, "frequency_below_which_heat_is_carried_cm-1": {"50%": 152, "90%": 372}, "percent_of_heat_by_frequency_cm-1": {"0 to 100": 42, "100 to 200": 24, "200 to 300": 20, "300 to 400": 5, "400 to 500": 2, "500 to 600": 3, "over 600": 5}, "percent_of_heat_by_branch": {"1": 9, "2": 8, "3": 7, "4": 26, "5": 14, "6": 3, "7 to 33": 34}, "modes_that_carry_the_most_heat": [{"branch": 4, "at": "q = (0, 3/7, 1/11)", "equivalent_wavevectors": 4, "frequency_cm-1": 75, "speed_km_per_s": 7.6, "lifetime_ps": 2.8, "percent_of_heat": 1.3}, {"branch": 4, "at": "q = (0, 2/7, 1/11)", "equivalent_wavevectors": 4, "frequency_cm-1": 71, "speed_km_per_s": 6.3, "lifetime_ps": 3.6, "percent_of_heat": 1.2}, {"branch": 4, "at": "q = (2/5, 2/7, −1/11)", "equivalent_wavevectors": 4, "frequency_cm-1": 75, "speed_km_per_s": 7.2, "lifetime_ps": 2.6, "percent_of_heat": 1.1}, {"branch": 3, "at": "q = (1/5, 1/7, −1/11)", "equivalent_wavevectors": 4, "frequency_cm-1": 68, "speed_km_per_s": 8.6, "lifetime_ps": 1.4, "percent_of_heat": 1.1}, {"branch": 4, "at": "q = (2/5, 2/7, 1/11)", "equivalent_wavevectors": 4, "frequency_cm-1": 78, "speed_km_per_s": 6.6, "lifetime_ps": 2.9, "percent_of_heat": 1.0}, {"branch": 4, "at": "q = (1/5, 3/7, −1/11)", "equivalent_wavevectors": 4, "frequency_cm-1": 75, "speed_km_per_s": 7.5, "lifetime_ps": 2.1, "percent_of_heat": 0.9}, {"branch": 4, "at": "q = (2/5, 3/7, 1/11)", "equivalent_wavevectors": 4, "frequency_cm-1": 78, "speed_km_per_s": 6.9, "lifetime_ps": 2.5, "percent_of_heat": 0.9}, {"branch": 4, "at": "q = (1/5, 3/7, 1/11)", "equivalent_wavevectors": 4, "frequency_cm-1": 77, "speed_km_per_s": 7.3, "lifetime_ps": 2.0, "percent_of_heat": 0.9}], "heat_capacity_weighted_anharmonic_linewidth_percent_of_frequency": 5.9, "that_linewidth_without_four_phonon_scattering_percent": 3.1, "cubic_forces_at_classical_thermal_displacements_percent_of_harmonic": 16, "four_phonon_percent_of_heat_carrying_phonons_scattering": 36, "tunnelling_percent_of_conductivity": 16}, "ground_state": {"method": "r²SCAN+rVV10", "program": "dft", "energy_above_hull_meV_per_atom": 96, "magnetic_order": "none"}, "notes_on_the_results": {"notes": ["The direction of the lowest principal value lies along b.", "The lowest value by direction isn't settled, since much of it is tunnelling between modes, which this method overestimates across weakly bound layers or chains. So only the highest counts as a value. The middle principal value, 0.94, may be too high, since 50% of it is tunnelling between modes, which this method overestimates across weakly bound chains or molecules.", "The conductivity would be 98% higher without four-phonon scattering, and 4% lower in the relaxation-time approximation. The rise without four-phonon scattering is more than those collisions' share suggests, partly since it rests on modes with little other scattering, which are sampled coarsely.", "Our own correction for the longest sound waves, which phono3py's mesh samples poorly, gives 3% of the conductivity.", "The grains' walls are taken to scatter every phonon. The conductivity in grains includes 0.47 W/(m K) of tunnelling, which was calculated again with the walls' scattering added to the modes' widths.", "Tunnelling isn't calculated again for the mean values without four-phonon scattering and with one isotope of each element, but is held at 0.47 W/(m K).", "By the fitted force constants, the lowest optical mode at Γ is 70 cm⁻¹, moving the atoms mostly along b, with 74% of its kinetic energy on O (46% on O2 and 20% on O3) and 26% on S; and the lowest mode of the waves that double the cell, at q = (1/2, 1/2, 0), is 21 cm⁻¹, with 57% of its kinetic energy on O (29% on O3 and 15% on O1), 29% on S and 13% on Si. Under 40 cm⁻¹ the fit can be off by tens of cm⁻¹, and can hide a weak instability. A mode can be low because its atoms are heavy, so these shares needn't show which atom is held most loosely.", "At 600 K its phonons are strongly damped. Heat then also shifts their frequencies, which is left out, and can change the value by a third or more.", "In its harmonic spectrum, by frozen waves, a mode at Γ or on the zone's boundary is too soft, beside the calculation's noise, to be sure of its frequency or that it's real.", "The remaining notes are on the crystal's structure and ground state.", "The crystal's relaxation moved far from the starting structure.", "The crystal lies 96 meV per atom above another structure of this formula, one from our own calculations in space group R-3, whose strongest bonds, judged by their lengths, form layers."]}, "run_times": {"this_property": ["Drawing of randomly displaced supercells: 2 s on 4 vCPUs (AMD EPYC).", "r²SCAN+rVV10 single point, 94 runs: from 4 s (33 atoms, 18 k-points) to 12 s (55 atoms, 2×2×2 k-mesh) on 16 vCPUs, summing to 11 min.", "r²SCAN+rVV10 single point, 38 runs: from 7 s (33 atoms, 6 k-points) to 12 s (55 atoms, 4 k-points) on 4 vCPUs (Intel Xeon), summing to 5.9 min.", "r²SCAN DFPT permittivity and Born charges with their ground state (11 atoms, 64 k-points, further k-points of its own for the field's response): 8 s on 16 vCPUs (Intel Xeon).", "phono3py and FourPhonon, phonon Boltzmann transport with three-phonon scattering and randomly sampled four-phonon processes, after a fit of force constants to given forces (11 atoms, 770 three-phonon q-points): 4.1 min on 16 vCPUs (AMD EPYC).", "Together these used 4.4 vCPU-hours."]}}